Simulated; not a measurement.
{"material": "ErGa₂ on Si(001)", "family": "metallic compounds on silicon and germanium", "design": {"semiconductor": "Si", "face": "(001)", "contact": "ErGa2"}, "name": "ErGa₂ on Si(001)", "semiconductor": "Si", "semiconductor_face": "(001)", "contact": "ErGa2", "contact_structure": "relaxed from COD 1525485", "contact_space_group": "P6/mmm", "spin": "none, so any magnetic order is left out", "terminating_element": null, "segregated_element": null, "method": "Periodic cells of alternating semiconductor and contact, each with two interfaces and its own orientation of the contact, which takes the strain. The learned potential PET-MAD chose each cell's endings and arrangement. Our DFT code then relaxed all but the semiconductor's middle in r²SCAN (PAW, 480 eV). A barrier joins r²SCAN's Fermi level to the bulk's HSE06 band edges through the electrostatic potential in that middle, with spin–orbit coupling in the valence edge. It and the interface energy are means of the cell's two interfaces. The interface energy is against the bulk semiconductor and the strained contact, whose strain energy is the learned potential's, at the chemical potentials given, which are in the middle of any range that is left free, and against the pure element for any added atoms. That with no reservoir has each cell at the potentials that favour it least, of those that the two crystals allow. A relaxation has settled once its forces are under 0.12 eV/Å and the next step promises under 0.03 eV, or once they are under 0.35 eV/Å and two steps have gained under 0.03 eV.", "check_against_measurements": {"summary": "This method failed its comparison with measurements on such contacts. Against published barriers of 12 compound contacts on Si and Ge, half of them sputtered nitrides and most with one reading, it was 0.30 eV off (root mean square). The difference between two contacts was 0.36 eV off, which is worse than the 0.26 eV of predicting none, and had the right sign in only 7 of 18 pairs that differ by 0.2 eV or more. Three of the nitrides, including the worst miss, had an amorphous layer at the interface, which the calculation lacks, but it fails without them too. SiGe and interface energies are unchecked. So these values are this method's, and aren't known to be a real contact's.", "properties": {}}, "known_limit": "Where our DFT code holds a lanthanide's 4f shell in the core, it uses pslibrary's PAW files with an added f projector. That projector was set by agreement with VASP, so a repeat in VASP isn't wholly independent.", "notes": ["the 4f electrons of Er are held in the core, as for a trivalent atom", "every interface is clean and at 0 K; the search lets the outer 3 to 4 Å of each crystal mix, which for a reactive metal can take up most or all of the contact, as that may be only 11 Å thick", "the search is short and can miss the lowest arrangement, and the barriers have no image lowering or band bending", "the k-mesh is shifted to leave out the zone's centre, so states at a band's very edge aren't sampled; a negative barrier means that the Fermi level lies in the band, and its size is rough", "VASP supplied the band edges' small steps from the k-mesh to the true extrema, and the spin–orbit shift", "the learned potential was given Y in place of Er"], "caution": "Some of these results are doubtful; see the notes after them.", "electron_barrier_eV": 0.17, "hole_barrier_eV": 0.95, "hse06_band_gap_eV": 1.12, "interface_energy_J_per_m2": 0.79, "interface_energy_with_no_reservoir_J_per_m2": 1.28, "values_are": "means over the cells", "cells_without_a_result": 0, "barrier_standard_error_eV": 0.07, "barrier_standard_error_is": "from the 0.14 eV by which such a contact's cells usually scatter", "chemical_potentials_against_the_elements_eV": {"Si": 0.0, "Er": -1.1, "Ga": -0.55}, "cells": [{"contact_face": "(11-20)", "contact_strains_percent": [7.0, -5.1], "area_angstrom2": 59.2, "formula": "Er16Ga28Si68", "electron_barrier_eV": 0.05, "hole_barrier_eV": 1.07, "interface_energy_J_per_m2": 0.55, "rough_electron_barriers_at_the_semiconductors_upper_and_lower_faces_from_the_field_in_its_middle_eV": [-0.07, 0.16], "k_mesh": [4, 4, 1], "largest_force_eV_per_angstrom": 0.049, "relaxation_settled": true, "thickest_mixed_layer_angstrom": 0.0, "contact_atoms": 44, "contact_atoms_over_3.6_angstrom_from_the_semiconductors": 30, "structure_from_the_learned_potential": {"lattice_angstrom": [[7.693, 0.0, 0.0], [0.0, 7.693, 0.0], [-0.005, -1.923, 38.253]], "species": ["Ga", "Ga", "Ga", "Ga", "Er", "Er", "Er", "Er", "Ga", "Ga", "Ga", "Ga", "Si", "Si", "Si", "Si", "Si", "Si", "Si", "Si", "Si", "Si", "Si", "Si", "Si", "Si", "Si", "Si", "Si", "Si", "Si", "Si", "Si", "Si", "Si", "Si", "Si", "Si", "Si", "Si", "Si", "Si", "Si", "Si", "Si", "Si", "Si", "Si", "Si", "Si", "Si", "Si", "Si", "Si", "Si", "Si", "Si", "Si", "Si", "Si", "Si", "Si", "Si", "Si", "Si", "Si", "Si", "Si", "Si", "Si", "Si", "Si", "Si", "Si", "Si", "Si", "Si", "Si", "Si", "Si", "Er", "Er", "Er", "Er", "Ga", "Ga", "Ga", "Ga", "Er", "Er", "Ga", "Ga", "Ga", "Ga", "Ga", "Ga", "Er", "Er", "Ga", "Ga", "Ga", "Ga", "Er", "Er", "Ga", "Ga", "Ga", "Ga", "Er", "Er", "Ga", "Ga"], "cartesian_positions_angstrom": [[0.612, 3.849, -13.959], [0.612, 7.696, -13.959], [3.242, 7.69, -13.96], [3.242, 3.844, -13.96], [5.771, 5.769, -13.952], [5.771, 1.922, -13.952], [1.929, 5.769, -12.127], [1.929, 1.923, -12.127], [7.131, 7.697, -11.668], [7.131, 3.85, -11.668], [4.423, 3.854, -11.671], [4.423, 7.7, -11.671], [7.566, 5.776, -10.214], [7.566, 1.93, -10.214], [3.986, 1.932, -10.216], [3.986, 5.778, -10.216], [1.93, 5.771, -8.946], [1.93, 1.924, -8.946], [5.775, 1.93, -8.74], [5.775, 5.776, -8.74], [1.926, 3.848, -7.554], [1.926, 7.694, -7.554], [5.772, 3.853, -7.409], [5.772, 7.699, -7.409], [3.818, 3.847, -6.122], [3.818, 0.001, -6.122], [0.032, 3.848, -6.123], [0.032, 0.001, -6.123], [3.846, 5.77, -4.76], [3.846, 1.923, -4.76], [0.0, 5.77, -4.76], [0.0, 1.923, -4.76], [5.77, 1.923, -3.4], [5.77, 5.77, -3.4], [1.923, 1.923, -3.4], [1.923, 5.77, -3.4], [5.77, 3.846, -2.04], [5.77, 7.693, -2.04], [1.923, 3.846, -2.04], [1.923, 7.693, -2.04], [0.0, 0.0, -0.68], [0.0, 3.846, -0.68], [3.846, 0.0, -0.68], [3.846, 3.846, -0.68], [0.0, 1.923, 0.68], [0.0, 5.77, 0.68], [3.846, 1.923, 0.68], [3.846, 5.77, 0.68], [1.923, 5.77, 2.04], [1.923, 1.923, 2.04], [5.77, 5.77, 2.04], [5.77, 1.923, 2.04], [1.923, 7.693, 3.4], [1.923, 3.846, 3.4], [5.77, 7.693, 3.4], [5.77, 3.846, 3.4], [3.846, 3.846, 4.76], [3.846, 0.0, 4.76], [0.0, 3.846, 4.76], [0.0, 0.0, 4.76], [3.878, 5.769, 6.12], [3.878, 1.923, 6.12], [7.656, 5.769, 6.12], [7.656, 1.923, 6.119], [1.92, 1.918, 7.401], [1.92, 5.765, 7.401], [5.767, 1.917, 7.559], [5.767, 5.764, 7.559], [1.919, 3.841, 8.722], [1.92, 7.687, 8.722], [5.767, 7.686, 8.943], [5.767, 3.84, 8.942], [3.688, 7.684, 10.213], [3.688, 3.838, 10.213], [0.153, 7.687, 10.217], [0.153, 3.84, 10.217], [3.503, 1.914, 11.63], [3.503, 5.761, 11.63], [0.334, 5.763, 11.635], [0.334, 1.917, 11.636], [5.765, 7.684, 12.083], [5.765, 3.838, 12.083], [1.917, 7.683, 13.723], [1.918, 3.836, 13.723], [4.441, 5.764, 13.874], [4.441, 1.917, 13.874], [7.09, 5.754, 13.876], [7.09, 1.908, 13.876], [5.767, 3.839, 15.906], [5.767, 7.685, 15.906], [3.157, 1.915, 15.927], [3.157, 5.761, 15.927], [0.683, 1.926, 15.926], [0.683, 5.774, 15.926], [4.497, 1.921, 18.001], [4.497, 5.768, 18.001], [1.922, 3.84, 18.015], [1.922, 7.687, 18.015], [7.037, 1.913, 18.002], [7.037, 5.759, 18.002], [0.649, 1.923, 20.101], [0.649, 5.77, 20.101], [5.769, 3.842, 20.096], [5.769, 7.688, 20.096], [3.192, 1.918, 20.102], [3.192, 5.764, 20.102], [4.508, 1.925, 22.189], [4.508, 5.772, 22.189], [1.921, 3.843, 22.215], [1.921, 7.69, 22.215], [7.026, 1.92, 22.191], [7.026, 5.767, 22.191]]}, "structure_relaxed_in_r2scan": {"lattice_angstrom": [[7.693, 0.0, 0.0], [0.0, 7.693, 0.0], [-0.006, -1.93, 38.072]], "species": ["Ga", "Ga", "Ga", "Ga", "Er", "Er", "Er", "Er", "Ga", "Ga", "Ga", "Ga", "Si", "Si", "Si", "Si", "Si", "Si", "Si", "Si", "Si", "Si", "Si", "Si", "Si", "Si", "Si", "Si", "Si", "Si", "Si", "Si", "Si", "Si", "Si", "Si", "Si", "Si", "Si", "Si", "Si", "Si", "Si", "Si", "Si", "Si", "Si", "Si", "Si", "Si", "Si", "Si", "Si", "Si", "Si", "Si", "Si", "Si", "Si", "Si", "Si", "Si", "Si", "Si", "Si", "Si", "Si", "Si", "Si", "Si", "Si", "Si", "Si", "Si", "Si", "Si", "Si", "Si", "Si", "Si", "Er", "Er", "Er", "Er", "Ga", "Ga", "Ga", "Ga", "Er", "Er", "Ga", "Ga", "Ga", "Ga", "Ga", "Ga", "Er", "Er", "Ga", "Ga", "Ga", "Ga", "Er", "Er", "Ga", "Ga", "Ga", "Ga", "Er", "Er", "Ga", "Ga"], "cartesian_positions_angstrom": [[0.624, 3.851, -13.93], [0.624, 7.697, -13.93], [3.229, 7.696, -13.93], [3.229, 3.85, -13.93], [5.773, 5.774, -13.969], [5.773, 1.927, -13.969], [1.927, 5.772, -12.131], [1.927, 1.926, -12.131], [7.113, 7.696, -11.705], [7.113, 3.849, -11.705], [4.433, 3.849, -11.706], [4.433, 7.696, -11.706], [7.554, 5.772, -10.235], [7.554, 1.926, -10.235], [3.992, 1.926, -10.236], [3.992, 5.772, -10.236], [1.926, 5.771, -8.963], [1.926, 1.924, -8.963], [5.773, 1.925, -8.744], [5.773, 5.772, -8.744], [1.925, 3.847, -7.575], [1.925, 7.694, -7.575], [5.771, 3.848, -7.417], [5.771, 7.695, -7.417], [3.815, 3.847, -6.128], [3.815, 0.0, -6.128], [0.034, 3.847, -6.128], [0.034, 0.0, -6.129], [3.846, 5.77, -4.76], [3.846, 1.923, -4.76], [0.0, 5.77, -4.76], [0.0, 1.923, -4.76], [5.77, 1.923, -3.4], [5.77, 5.77, -3.4], [1.923, 1.923, -3.4], [1.923, 5.77, -3.4], [5.77, 3.846, -2.04], [5.77, 7.693, -2.04], [1.923, 3.846, -2.04], [1.923, 7.693, -2.04], [0.0, 0.0, -0.68], [0.0, 3.846, -0.68], [3.846, 0.0, -0.68], [3.846, 3.846, -0.68], [0.0, 1.923, 0.68], [0.0, 5.77, 0.68], [3.846, 1.923, 0.68], [3.846, 5.77, 0.68], [1.923, 5.77, 2.04], [1.923, 1.923, 2.04], [5.77, 5.77, 2.04], [5.77, 1.923, 2.04], [1.923, 7.693, 3.4], [1.923, 3.846, 3.4], [5.77, 7.693, 3.4], [5.77, 3.846, 3.4], [3.846, 3.846, 4.76], [3.846, 0.0, 4.76], [0.0, 3.846, 4.76], [0.0, 0.0, 4.76], [3.882, 5.769, 6.133], [3.882, 1.923, 6.133], [7.656, 5.769, 6.133], [7.656, 1.923, 6.133], [1.922, 1.921, 7.425], [1.922, 5.767, 7.425], [5.769, 1.92, 7.585], [5.769, 5.767, 7.585], [1.922, 3.844, 8.762], [1.922, 7.69, 8.762], [5.768, 7.69, 8.976], [5.768, 3.843, 8.976], [3.702, 7.688, 10.25], [3.702, 3.841, 10.25], [0.141, 7.689, 10.25], [0.141, 3.842, 10.25], [3.514, 1.918, 11.69], [3.514, 5.764, 11.69], [0.326, 5.766, 11.689], [0.326, 1.919, 11.689], [5.767, 7.688, 12.138], [5.767, 3.842, 12.138], [1.92, 7.688, 13.772], [1.92, 3.842, 13.772], [4.455, 5.765, 13.9], [4.455, 1.918, 13.9], [7.079, 5.763, 13.901], [7.08, 1.917, 13.901], [5.767, 3.842, 15.915], [5.767, 7.688, 15.915], [3.161, 1.916, 15.933], [3.161, 5.762, 15.933], [0.68, 1.923, 15.933], [0.68, 5.769, 15.933], [4.505, 1.922, 17.97], [4.505, 5.769, 17.97], [1.921, 3.843, 17.979], [1.921, 7.689, 17.979], [7.029, 1.913, 17.97], [7.029, 5.76, 17.97], [0.669, 1.924, 20.03], [0.669, 5.771, 20.03], [5.768, 3.843, 20.042], [5.767, 7.689, 20.042], [3.172, 1.915, 20.03], [3.172, 5.761, 20.03], [4.5, 1.925, 22.068], [4.5, 5.771, 22.068], [1.921, 3.843, 22.098], [1.921, 7.69, 22.098], [7.034, 1.916, 22.068], [7.034, 5.762, 22.068]]}}, {"contact_face": "(10-10)", "contact_strains_percent": [6.1, 3.6], "area_angstrom2": 74.0, "formula": "Er23Ga32Si86", "electron_barrier_eV": 0.24, "hole_barrier_eV": 0.88, "interface_energy_J_per_m2": 0.81, "rough_electron_barriers_at_the_semiconductors_upper_and_lower_faces_from_the_field_in_its_middle_eV": [0.39, 0.09], "depth_of_the_deepest_atom_whose_bonding_differs_from_the_bulks_angstrom": 4.1, "k_mesh": [4, 4, 1], "largest_force_eV_per_angstrom": 0.052, "relaxation_settled": true, "thickest_mixed_layer_angstrom": 1.4, "contact_atoms": 55, "contact_atoms_over_3.6_angstrom_from_the_semiconductors": 37, "structure_from_the_learned_potential": {"lattice_angstrom": [[3.846, 7.693, 0.0], [-7.693, 3.846, 0.0], [-1.221, -3.577, 40.036]], "species": ["Ga", "Ga", "Ga", "Ga", "Ga", "Ga", "Ga", "Ga", "Er", "Er", "Er", "Er", "Si", "Si", "Si", "Er", "Er", "Si", "Si", "Si", "Si", "Si", "Si", "Si", "Si", "Si", "Si", "Si", "Si", "Si", "Si", "Si", "Si", "Si", "Si", "Si", "Si", "Si", "Si", "Si", "Si", "Si", "Si", "Si", "Si", "Si", "Si", "Si", "Si", "Si", "Si", "Si", "Si", "Si", "Si", "Si", "Si", "Si", "Si", "Si", "Si", "Si", "Si", "Si", "Si", "Si", "Si", "Si", "Si", "Si", "Si", "Si", "Si", "Si", "Si", "Si", "Si", "Si", "Si", "Si", "Si", "Si", "Si", "Si", "Si", "Si", "Si", "Si", "Si", "Si", "Si", "Si", "Si", "Si", "Si", "Si", "Si", "Er", "Si", "Si", "Si", "Er", "Er", "Er", "Er", "Ga", "Ga", "Ga", "Ga", "Ga", "Ga", "Ga", "Ga", "Er", "Er", "Er", "Er", "Ga", "Ga", "Ga", "Ga", "Ga", "Ga", "Ga", "Ga", "Er", "Er", "Er", "Er", "Ga", "Ga", "Ga", "Ga", "Ga", "Ga", "Ga", "Ga", "Er", "Er", "Er", "Er"], "cartesian_positions_angstrom": [[-2.122, 2.677, -16.78], [-0.232, 6.406, -16.765], [-6.198, 4.751, -16.656], [-4.27, 8.416, -16.649], [-4.157, 3.711, -15.804], [-2.134, 7.686, -15.658], [1.689, 5.626, -15.194], [-0.373, 1.745, -15.149], [0.517, 8.467, -14.736], [-1.473, 4.812, -14.579], [-2.908, 10.446, -14.432], [-4.492, 6.332, -14.288], [0.765, 3.497, -13.618], [-3.739, 3.377, -13.499], [-1.94, 7.516, -13.175], [-1.554, 1.792, -12.335], [1.982, 5.809, -12.28], [-0.061, 7.797, -11.768], [-3.745, 7.716, -11.68], [-7.156, 3.784, -11.497], [-0.178, 3.956, -11.499], [-4.731, 3.851, -11.471], [-3.929, 5.793, -10.315], [-0.123, 9.632, -10.255], [-0.06, 5.919, -10.235], [-3.701, 9.563, -10.138], [0.134, 1.962, -10.126], [-1.942, 1.924, -8.934], [-1.997, 5.752, -8.912], [1.936, 5.795, -8.9], [-5.693, 5.83, -8.762], [-1.878, 9.556, -8.707], [-1.923, 3.84, -7.536], [1.926, 7.712, -7.528], [1.918, 3.906, -7.462], [-5.753, 3.856, -7.45], [-1.936, 7.616, -7.44], [0.016, 7.677, -6.127], [-3.822, 3.846, -6.122], [-3.858, 7.698, -6.101], [-7.701, 3.854, -6.13], [-0.017, 3.852, -6.132], [0.0, 9.616, -4.76], [-3.846, 5.77, -4.76], [-3.846, 9.616, -4.76], [0.0, 1.923, -4.76], [0.0, 5.77, -4.76], [1.923, 5.77, -3.4], [-1.923, 1.923, -3.4], [-1.923, 5.77, -3.4], [-1.923, 9.616, -3.4], [-5.77, 5.77, -3.4], [1.923, 7.693, -2.04], [-1.923, 3.846, -2.04], [-1.923, 7.693, -2.04], [-5.77, 3.846, -2.04], [-5.77, 7.693, -2.04], [-3.846, 7.693, -0.68], [-7.693, 3.846, -0.68], [0.0, 3.846, -0.68], [0.0, 7.693, -0.68], [-3.846, 3.846, -0.68], [-3.846, 9.616, 0.68], [0.0, 1.923, 0.68], [0.0, 5.77, 0.68], [0.0, 9.616, 0.68], [-3.846, 5.77, 0.68], [-1.923, 5.77, 2.04], [-1.923, 9.616, 2.04], [-5.77, 5.77, 2.04], [1.923, 5.77, 2.04], [-1.923, 1.923, 2.04], [-1.923, 7.693, 3.4], [-5.77, 3.846, 3.4], [-5.77, 7.693, 3.4], [1.923, 7.693, 3.4], [-1.923, 3.846, 3.4], [0.0, 3.846, 4.76], [0.0, 7.693, 4.76], [-3.846, 3.846, 4.76], [-3.846, 7.693, 4.76], [-3.846, 11.539, 4.76], [-0.01, 5.764, 6.129], [-0.037, 9.597, 6.142], [-3.788, 5.746, 6.038], [-3.888, 9.682, 6.136], [0.016, 1.907, 6.176], [-5.611, 5.774, 7.442], [-1.951, 5.771, 7.462], [-1.976, 9.644, 7.507], [-1.981, 1.915, 7.563], [1.879, 5.765, 7.549], [-2.626, 7.691, 8.697], [-5.438, 3.851, 8.874], [-5.237, 7.709, 8.874], [-1.676, 3.921, 8.91], [1.356, 7.648, 8.963], [0.158, 1.779, 9.539], [-3.549, 4.243, 10.27], [-0.958, 7.744, 10.32], [2.948, 6.788, 10.48], [-0.492, 4.973, 11.503], [-4.312, 6.996, 11.543], [-2.174, 10.608, 11.587], [1.267, 8.91, 11.768], [0.48, 2.153, 12.418], [2.257, 5.88, 12.608], [-1.526, 7.702, 12.674], [-3.416, 3.994, 12.69], [-1.339, 3.18, 13.823], [-5.317, 5.15, 13.798], [-3.355, 9.005, 13.814], [0.5, 7.032, 13.916], [1.43, 4.062, 15.002], [-2.439, 5.954, 15.025], [3.359, 7.931, 15.036], [-0.521, 9.813, 15.053], [-3.479, 8.66, 16.208], [0.356, 6.739, 16.286], [-5.39, 4.857, 16.206], [-1.54, 2.956, 16.233], [2.473, 6.115, 17.348], [-1.417, 8.033, 17.39], [0.54, 2.273, 17.364], [-3.329, 4.197, 17.38], [-0.518, 4.975, 18.597], [-4.371, 6.899, 18.598], [1.405, 8.824, 18.538], [-2.443, 10.745, 18.56], [2.298, 5.77, 19.728], [-1.578, 7.718, 19.788], [0.369, 1.896, 19.748], [-3.5, 3.847, 19.773], [0.531, 7.025, 20.859], [-3.371, 8.969, 20.955], [-1.403, 3.156, 20.878], [-5.28, 5.092, 20.966], [-2.446, 5.901, 22.056], [1.389, 3.989, 22.052], [-0.519, 9.759, 22.082], [3.3, 7.83, 22.102]]}, "structure_relaxed_in_r2scan": {"lattice_angstrom": [[3.846, 7.693, 0.0], [-7.693, 3.846, 0.0], [-1.23, -3.567, 39.95]], "species": ["Ga", "Ga", "Ga", "Ga", "Ga", "Ga", "Ga", "Ga", "Er", "Er", "Er", "Er", "Si", "Si", "Si", "Er", "Er", "Si", "Si", "Si", "Si", "Si", "Si", "Si", "Si", "Si", "Si", "Si", "Si", "Si", "Si", "Si", "Si", "Si", "Si", "Si", "Si", "Si", "Si", "Si", "Si", "Si", "Si", "Si", "Si", "Si", "Si", "Si", "Si", "Si", "Si", "Si", "Si", "Si", "Si", "Si", "Si", "Si", "Si", "Si", "Si", "Si", "Si", "Si", "Si", "Si", "Si", "Si", "Si", "Si", "Si", "Si", "Si", "Si", "Si", "Si", "Si", "Si", "Si", "Si", "Si", "Si", "Si", "Si", "Si", "Si", "Si", "Si", "Si", "Si", "Si", "Si", "Si", "Si", "Si", "Si", "Si", "Er", "Si", "Si", "Si", "Er", "Er", "Er", "Er", "Ga", "Ga", "Ga", "Ga", "Ga", "Ga", "Ga", "Ga", "Er", "Er", "Er", "Er", "Ga", "Ga", "Ga", "Ga", "Ga", "Ga", "Ga", "Ga", "Er", "Er", "Er", "Er", "Ga", "Ga", "Ga", "Ga", "Ga", "Ga", "Ga", "Ga", "Er", "Er", "Er", "Er"], "cartesian_positions_angstrom": [[-2.125, 2.694, -16.739], [-0.221, 6.394, -16.694], [-6.208, 4.783, -16.599], [-4.271, 8.476, -16.601], [-4.192, 3.675, -15.745], [-2.152, 7.661, -15.613], [1.688, 5.652, -15.134], [-0.408, 1.728, -15.104], [0.475, 8.496, -14.716], [-1.541, 4.787, -14.55], [-2.935, 10.426, -14.466], [-4.516, 6.335, -14.289], [0.744, 3.55, -13.638], [-3.749, 3.357, -13.436], [-1.943, 7.429, -13.118], [-1.548, 1.756, -12.333], [1.991, 5.77, -12.25], [-0.018, 7.823, -11.785], [-3.754, 7.666, -11.668], [-7.142, 3.763, -11.494], [-0.271, 3.992, -11.554], [-4.715, 3.838, -11.409], [-3.907, 5.779, -10.278], [-0.11, 9.614, -10.218], [-0.057, 5.922, -10.245], [-3.699, 9.527, -10.146], [0.134, 1.968, -10.167], [-1.922, 1.917, -8.936], [-1.98, 5.763, -8.893], [1.936, 5.789, -8.91], [-5.707, 5.83, -8.776], [-1.887, 9.547, -8.7], [-1.909, 3.834, -7.541], [1.927, 7.704, -7.534], [1.913, 3.906, -7.469], [-5.757, 3.859, -7.463], [-1.934, 7.617, -7.42], [0.023, 7.678, -6.122], [-3.821, 3.847, -6.132], [-3.864, 7.697, -6.1], [-7.702, 3.852, -6.132], [-0.015, 3.853, -6.128], [0.0, 9.616, -4.76], [-3.846, 5.77, -4.76], [-3.846, 9.616, -4.76], [0.0, 1.923, -4.76], [0.0, 5.77, -4.76], [1.923, 5.77, -3.4], [-1.923, 1.923, -3.4], [-1.923, 5.77, -3.4], [-1.923, 9.616, -3.4], [-5.77, 5.77, -3.4], [1.923, 7.693, -2.04], [-1.923, 3.846, -2.04], [-1.923, 7.693, -2.04], [-5.77, 3.846, -2.04], [-5.77, 7.693, -2.04], [-3.846, 7.693, -0.68], [-7.693, 3.846, -0.68], [0.0, 3.846, -0.68], [0.0, 7.693, -0.68], [-3.846, 3.846, -0.68], [-3.846, 9.616, 0.68], [0.0, 1.923, 0.68], [0.0, 5.77, 0.68], [0.0, 9.616, 0.68], [-3.846, 5.77, 0.68], [-1.923, 5.77, 2.04], [-1.923, 9.616, 2.04], [-5.77, 5.77, 2.04], [1.923, 5.77, 2.04], [-1.923, 1.923, 2.04], [-1.923, 7.693, 3.4], [-5.77, 3.846, 3.4], [-5.77, 7.693, 3.4], [1.923, 7.693, 3.4], [-1.923, 3.846, 3.4], [0.0, 3.846, 4.76], [0.0, 7.693, 4.76], [-3.846, 3.846, 4.76], [-3.846, 7.693, 4.76], [-3.846, 11.539, 4.76], [0.023, 5.764, 6.133], [-0.021, 9.606, 6.14], [-3.772, 5.743, 6.031], [-3.889, 9.682, 6.144], [0.023, 1.913, 6.172], [-5.602, 5.766, 7.43], [-1.929, 5.774, 7.439], [-1.961, 9.642, 7.485], [-1.96, 1.956, 7.568], [1.9, 5.759, 7.596], [-2.612, 7.687, 8.657], [-5.463, 3.843, 8.864], [-5.145, 7.672, 8.875], [-1.64, 3.97, 8.928], [1.354, 7.687, 8.963], [0.196, 1.833, 9.512], [-3.576, 4.251, 10.233], [-0.951, 7.535, 10.288], [2.983, 6.931, 10.511], [-0.55, 4.963, 11.574], [-4.31, 6.947, 11.556], [-2.163, 10.654, 11.565], [1.225, 8.894, 11.744], [0.484, 2.188, 12.376], [2.216, 5.829, 12.52], [-1.524, 7.803, 12.64], [-3.426, 3.984, 12.663], [-1.38, 3.09, 13.794], [-5.363, 5.093, 13.767], [-3.401, 9.014, 13.764], [0.471, 6.991, 13.878], [1.414, 4.053, 14.955], [-2.453, 5.948, 14.982], [3.309, 7.895, 15.0], [-0.525, 9.793, 15.002], [-3.486, 8.693, 16.156], [0.349, 6.768, 16.254], [-5.398, 4.883, 16.181], [-1.549, 2.974, 16.204], [2.441, 6.092, 17.319], [-1.455, 8.008, 17.343], [0.506, 2.259, 17.322], [-3.375, 4.14, 17.347], [-0.535, 4.964, 18.562], [-4.396, 6.898, 18.563], [1.386, 8.822, 18.526], [-2.473, 10.741, 18.543], [2.286, 5.796, 19.703], [-1.588, 7.76, 19.745], [0.345, 1.918, 19.713], [-3.502, 3.87, 19.749], [0.473, 6.989, 20.818], [-3.408, 8.929, 20.926], [-1.422, 3.166, 20.866], [-5.324, 5.05, 20.924], [-2.499, 5.923, 22.006], [1.365, 3.994, 22.003], [-0.535, 9.758, 22.061], [3.29, 7.823, 22.062]]}}, {"contact_face": "(10-12)", "contact_strains_percent": [4.2, 3.6], "area_angstrom2": 74.0, "formula": "Er17Ga28Si79", "electron_barrier_eV": 0.24, "hole_barrier_eV": 0.88, "interface_energy_J_per_m2": 0.88, "rough_electron_barriers_at_the_semiconductors_upper_and_lower_faces_from_the_field_in_its_middle_eV": [0.17, 0.3], "k_mesh": [4, 4, 1], "largest_force_eV_per_angstrom": 0.08, "relaxation_settled": true, "thickest_mixed_layer_angstrom": 1.0, "contact_atoms": 45, "contact_atoms_over_3.6_angstrom_from_the_semiconductors": 27, "structure_from_the_learned_potential": {"lattice_angstrom": [[3.846, 7.693, 0.0], [-7.693, 3.846, 0.0], [-0.944, -0.068, 34.901]], "species": ["Ga", "Ga", "Ga", "Ga", "Er", "Er", "Ga", "Ga", "Ga", "Ga", "Er", "Er", "Si", "Si", "Si", "Si", "Si", "Si", "Si", "Si", "Si", "Si", "Si", "Si", "Si", "Si", "Si", "Si", "Si", "Si", "Si", "Si", "Si", "Si", "Si", "Si", "Si", "Si", "Si", "Si", "Si", "Si", "Si", "Si", "Si", "Si", "Si", "Si", "Si", "Si", "Si", "Si", "Si", "Si", "Si", "Si", "Si", "Si", "Si", "Si", "Si", "Si", "Si", "Si", "Si", "Si", "Si", "Si", "Si", "Si", "Si", "Si", "Si", "Si", "Si", "Si", "Si", "Si", "Si", "Si", "Si", "Si", "Si", "Si", "Si", "Si", "Si", "Er", "Si", "Si", "Si", "Si", "Er", "Er", "Ga", "Ga", "Ga", "Ga", "Er", "Er", "Ga", "Ga", "Ga", "Ga", "Er", "Er", "Ga", "Ga", "Ga", "Ga", "Er", "Er", "Ga", "Ga", "Ga", "Ga", "Er", "Er", "Ga", "Ga", "Ga", "Ga", "Er", "Er"], "cartesian_positions_angstrom": [[2.442, 8.181, -14.167], [-1.479, 10.077, -14.087], [-3.952, 9.901, -13.911], [-0.036, 7.937, -13.946], [-2.622, 3.222, -12.98], [-6.368, 5.245, -12.969], [-1.026, 5.864, -12.773], [-3.516, 5.982, -12.292], [-4.764, 8.192, -12.176], [0.411, 4.084, -11.675], [-1.761, 8.537, -11.548], [1.856, 7.684, -11.303], [-0.003, 1.952, -10.39], [-3.94, 9.708, -10.215], [-0.138, 6.003, -10.181], [-3.736, 2.512, -10.142], [-3.8, 4.976, -10.128], [-5.789, 5.679, -8.976], [-1.828, 2.003, -8.829], [-1.937, 9.666, -8.842], [-1.968, 5.705, -8.8], [1.86, 5.804, -8.818], [-5.745, 7.638, -7.575], [-1.945, 7.694, -7.52], [1.919, 7.732, -7.48], [-5.823, 3.873, -7.462], [-1.855, 3.851, -7.388], [-0.02, 7.7, -6.139], [-3.851, 3.842, -6.124], [-3.853, 7.701, -6.148], [-7.719, 3.851, -6.099], [0.075, 3.835, -6.107], [0.0, 9.616, -4.76], [-3.846, 5.77, -4.76], [-3.846, 9.616, -4.76], [0.0, 1.923, -4.76], [0.0, 5.77, -4.76], [1.923, 5.77, -3.4], [-1.923, 1.923, -3.4], [-1.923, 5.77, -3.4], [-1.923, 9.616, -3.4], [-5.77, 5.77, -3.4], [1.923, 7.693, -2.04], [-1.923, 3.846, -2.04], [-1.923, 7.693, -2.04], [-5.77, 3.846, -2.04], [-5.77, 7.693, -2.04], [-3.846, 7.693, -0.68], [-7.693, 3.846, -0.68], [0.0, 3.846, -0.68], [0.0, 7.693, -0.68], [-3.846, 3.846, -0.68], [-3.846, 9.616, 0.68], [0.0, 1.923, 0.68], [0.0, 5.77, 0.68], [0.0, 9.616, 0.68], [-3.846, 5.77, 0.68], [-1.923, 5.77, 2.04], [-1.923, 9.616, 2.04], [-5.77, 5.77, 2.04], [1.923, 5.77, 2.04], [-1.923, 1.923, 2.04], [-1.923, 7.693, 3.4], [-5.77, 3.846, 3.4], [-5.77, 7.693, 3.4], [1.923, 7.693, 3.4], [-1.923, 3.846, 3.4], [0.0, 3.846, 4.76], [0.0, 7.693, 4.76], [-3.846, 3.846, 4.76], [-3.846, 7.693, 4.76], [-3.846, 11.539, 4.76], [0.012, 5.79, 6.072], [-0.012, 9.651, 6.202], [-3.813, 5.726, 6.134], [-3.821, 9.628, 6.145], [-0.023, 1.906, 6.063], [-5.816, 5.739, 7.382], [1.917, 5.796, 7.43], [-1.846, 5.663, 7.475], [-1.86, 1.942, 7.527], [-1.971, 9.666, 7.645], [1.588, 3.83, 8.631], [-2.066, 7.558, 8.836], [1.839, 7.629, 8.894], [-1.165, 3.862, 8.911], [-6.105, 4.053, 9.014], [-3.654, 2.419, 9.796], [-4.082, 7.245, 10.093], [-0.121, 7.194, 10.167], [-0.332, 0.441, 10.456], [-4.704, 4.95, 10.695], [0.891, 3.112, 11.282], [-2.051, 5.385, 11.412], [-0.737, 8.55, 12.174], [3.099, 6.479, 12.239], [-3.309, 8.168, 12.315], [0.606, 6.38, 12.604], [-5.64, 3.458, 13.023], [-1.83, 1.497, 13.13], [-0.446, 4.32, 13.686], [-4.235, 6.352, 13.832], [1.011, 2.388, 14.282], [-2.838, 4.354, 14.323], [2.443, 5.203, 14.812], [-1.42, 7.178, 14.821], [-3.796, 2.381, 15.43], [0.004, 0.362, 15.302], [-2.349, 10.06, 16.012], [1.479, 8.139, 16.033], [-0.924, 3.302, 16.607], [-4.822, 5.209, 16.625], [-3.349, 8.073, 17.102], [0.484, 6.139, 17.086], [1.944, 4.261, 17.75], [-1.876, 6.199, 17.816], [-0.425, 9.088, 18.291], [3.4, 7.168, 18.284], [0.978, 2.33, 19.015], [-2.874, 4.246, 18.973], [-1.455, 2.276, 19.425], [-5.33, 4.135, 19.424], [-3.899, 7.128, 20.051], [0.089, 5.086, 20.123]]}, "structure_relaxed_in_r2scan": {"lattice_angstrom": [[3.846, 7.693, 0.0], [-7.693, 3.846, 0.0], [-0.95, -0.086, 34.734]], "species": ["Ga", "Ga", "Ga", "Ga", "Er", "Er", "Ga", "Ga", "Ga", "Ga", "Er", "Er", "Si", "Si", "Si", "Si", "Si", "Si", "Si", "Si", "Si", "Si", "Si", "Si", "Si", "Si", "Si", "Si", "Si", "Si", "Si", "Si", "Si", "Si", "Si", "Si", "Si", "Si", "Si", "Si", "Si", "Si", "Si", "Si", "Si", "Si", "Si", "Si", "Si", "Si", "Si", "Si", "Si", "Si", "Si", "Si", "Si", "Si", "Si", "Si", "Si", "Si", "Si", "Si", "Si", "Si", "Si", "Si", "Si", "Si", "Si", "Si", "Si", "Si", "Si", "Si", "Si", "Si", "Si", "Si", "Si", "Si", "Si", "Si", "Si", "Si", "Si", "Er", "Si", "Si", "Si", "Si", "Er", "Er", "Ga", "Ga", "Ga", "Ga", "Er", "Er", "Ga", "Ga", "Ga", "Ga", "Er", "Er", "Ga", "Ga", "Ga", "Ga", "Er", "Er", "Ga", "Ga", "Ga", "Ga", "Er", "Er", "Ga", "Ga", "Ga", "Ga", "Er", "Er"], "cartesian_positions_angstrom": [[2.435, 8.136, -14.143], [-1.463, 10.088, -13.994], [-3.936, 9.878, -13.834], [-0.019, 7.989, -13.821], [-2.595, 3.222, -12.936], [-6.355, 5.209, -12.934], [-1.033, 5.893, -12.752], [-3.524, 5.964, -12.266], [-4.757, 8.15, -12.15], [0.407, 4.085, -11.724], [-1.74, 8.544, -11.512], [1.855, 7.662, -11.275], [-0.012, 1.967, -10.408], [-3.928, 9.729, -10.217], [-0.153, 6.011, -10.192], [-3.75, 2.529, -10.113], [-3.812, 4.975, -10.09], [-5.807, 5.688, -8.97], [-1.83, 1.998, -8.834], [-1.95, 9.667, -8.826], [-1.967, 5.69, -8.782], [1.865, 5.797, -8.834], [-5.761, 7.641, -7.578], [-1.947, 7.687, -7.515], [1.924, 7.716, -7.488], [-5.824, 3.875, -7.462], [-1.855, 3.834, -7.381], [-0.014, 7.699, -6.141], [-3.856, 3.842, -6.127], [-3.864, 7.703, -6.15], [-7.718, 3.85, -6.098], [0.073, 3.834, -6.099], [0.0, 9.616, -4.76], [-3.846, 5.77, -4.76], [-3.846, 9.616, -4.76], [0.0, 1.923, -4.76], [0.0, 5.77, -4.76], [1.923, 5.77, -3.4], [-1.923, 1.923, -3.4], [-1.923, 5.77, -3.4], [-1.923, 9.616, -3.4], [-5.77, 5.77, -3.4], [1.923, 7.693, -2.04], [-1.923, 3.846, -2.04], [-1.923, 7.693, -2.04], [-5.77, 3.846, -2.04], [-5.77, 7.693, -2.04], [-3.846, 7.693, -0.68], [-7.693, 3.846, -0.68], [0.0, 3.846, -0.68], [0.0, 7.693, -0.68], [-3.846, 3.846, -0.68], [-3.846, 9.616, 0.68], [0.0, 1.923, 0.68], [0.0, 5.77, 0.68], [0.0, 9.616, 0.68], [-3.846, 5.77, 0.68], [-1.923, 5.77, 2.04], [-1.923, 9.616, 2.04], [-5.77, 5.77, 2.04], [1.923, 5.77, 2.04], [-1.923, 1.923, 2.04], [-1.923, 7.693, 3.4], [-5.77, 3.846, 3.4], [-5.77, 7.693, 3.4], [1.923, 7.693, 3.4], [-1.923, 3.846, 3.4], [0.0, 3.846, 4.76], [0.0, 7.693, 4.76], [-3.846, 3.846, 4.76], [-3.846, 7.693, 4.76], [-3.846, 11.539, 4.76], [0.012, 5.788, 6.081], [-0.014, 9.647, 6.194], [-3.83, 5.73, 6.139], [-3.842, 9.623, 6.14], [-0.02, 1.915, 6.079], [-5.823, 5.783, 7.424], [1.913, 5.819, 7.46], [-1.861, 5.652, 7.468], [-1.871, 1.964, 7.537], [-1.985, 9.66, 7.612], [1.594, 3.875, 8.7], [-2.045, 7.542, 8.828], [1.847, 7.666, 8.916], [-1.238, 3.849, 8.93], [-6.117, 4.058, 9.004], [-3.76, 2.38, 9.709], [-3.997, 7.202, 10.148], [-0.096, 7.217, 10.179], [-0.303, 0.498, 10.464], [-4.694, 4.918, 10.696], [0.994, 3.107, 11.28], [-2.011, 5.386, 11.346], [-0.682, 8.612, 12.159], [3.146, 6.476, 12.188], [-3.243, 8.197, 12.322], [0.638, 6.44, 12.625], [-5.606, 3.487, 13.029], [-1.772, 1.48, 13.115], [-0.41, 4.332, 13.599], [-4.206, 6.359, 13.778], [1.056, 2.418, 14.265], [-2.813, 4.36, 14.237], [2.491, 5.206, 14.775], [-1.411, 7.166, 14.784], [-3.751, 2.408, 15.398], [0.057, 0.394, 15.285], [-2.316, 10.048, 15.93], [1.486, 8.108, 15.927], [-0.909, 3.323, 16.519], [-4.737, 5.213, 16.567], [-3.316, 8.094, 17.081], [0.528, 6.188, 17.132], [1.936, 4.196, 17.619], [-1.895, 6.11, 17.616], [-0.44, 9.052, 18.223], [3.394, 7.133, 18.205], [1.002, 2.316, 18.971], [-2.844, 4.263, 18.975], [-1.45, 2.235, 19.313], [-5.35, 4.073, 19.244], [-3.88, 7.117, 19.916], [0.089, 5.078, 20.01]]}}, {"contact_face": "(10-11)", "contact_strains_percent": [4.8, 0.4], "area_angstrom2": 118.4, "formula": "Er29Ga45Si141", "electron_barrier_eV": 0.15, "hole_barrier_eV": 0.97, "interface_energy_J_per_m2": 0.93, "k_mesh": [4, 4, 1], "largest_force_eV_per_angstrom": 0.073, "relaxation_settled": true, "thickest_mixed_layer_angstrom": 3.1, "contact_atoms": 74, "contact_atoms_over_3.6_angstrom_from_the_semiconductors": 41, "structure_from_the_learned_potential": {"lattice_angstrom": [[-7.693, 7.693, 0.0], [-3.846, -11.539, 0.0], [3.476, 1.199, 37.425]], "species": ["Ga", "Ga", "Ga", "Ga", "Ga", "Er", "Er", "Er", "Er", "Er", "Ga", "Ga", "Ga", "Ga", "Ga", "Si", "Ga", "Ga", "Er", "Er", "Er", "Si", "Ga", "Er", "Er", "Ga", "Si", "Ga", "Si", "Si", "Si", "Er", "Si", "Si", "Si", "Si", "Si", "Er", "Si", "Si", "Si", "Si", "Si", "Si", "Si", "Si", "Si", "Si", "Si", "Si", "Si", "Si", "Si", "Si", "Si", "Si", "Si", "Si", "Si", "Si", "Si", "Si", "Si", "Si", "Si", "Si", "Si", "Si", "Si", "Si", "Si", "Si", "Si", "Si", "Si", "Si", "Si", "Si", "Si", "Si", "Si", "Si", "Si", "Si", "Si", "Si", "Si", "Si", "Si", "Si", "Si", "Si", "Si", "Si", "Si", "Si", "Si", "Si", "Si", "Si", "Si", "Si", "Si", "Si", "Si", "Si", "Si", "Si", "Si", "Si", "Si", "Si", "Si", "Si", "Si", "Si", "Si", "Si", "Si", "Si", "Si", "Si", "Si", "Si", "Si", "Si", "Si", "Si", "Si", "Si", "Si", "Si", "Si", "Si", "Si", "Si", "Si", "Si", "Si", "Si", "Si", "Si", "Si", "Si", "Si", "Si", "Si", "Si", "Si", "Si", "Si", "Si", "Si", "Si", "Si", "Si", "Si", "Si", "Si", "Si", "Er", "Er", "Si", "Si", "Si", "Si", "Si", "Si", "Si", "Si", "Ga", "Ga", "Ga", "Ga", "Ga", "Ga", "Er", "Ga", "Er", "Er", "Er", "Er", "Ga", "Ga", "Ga", "Ga", "Ga", "Ga", "Ga", "Ga", "Er", "Er", "Er", "Er", "Er", "Ga", "Ga", "Ga", "Ga", "Ga", "Ga", "Ga", "Ga", "Ga", "Ga", "Er", "Er", "Er", "Er", "Er", "Ga", "Ga", "Ga", "Ga", "Ga"], "cartesian_positions_angstrom": [[-2.128, -5.717, -15.837], [-4.462, -0.282, -15.883], [-7.576, -3.443, -15.832], [-6.76, 5.071, -15.782], [-5.28, -8.78, -15.792], [-7.675, -0.249, -15.634], [-2.208, -2.56, -15.421], [-4.547, 2.785, -15.384], [-10.67, -3.298, -15.345], [-5.349, -5.655, -15.261], [-5.306, -2.537, -15.269], [-2.197, 0.486, -15.155], [-7.634, 2.845, -14.952], [-3.132, -7.824, -15.025], [-8.404, -5.645, -14.832], [-4.297, -3.504, -13.328], [-9.638, -1.25, -13.175], [-1.361, -0.411, -12.996], [-4.375, -0.421, -12.863], [-7.437, -3.352, -12.826], [-6.794, 5.039, -12.789], [-7.273, -0.415, -12.886], [-6.735, 1.973, -12.705], [-5.155, -8.877, -12.757], [-2.165, -5.652, -12.753], [-7.138, -6.488, -12.66], [-2.165, -2.714, -12.462], [-4.312, 2.669, -12.359], [-10.643, -3.571, -12.201], [-2.815, -8.061, -10.984], [-3.854, -6.154, -10.329], [-4.192, -3.48, -10.486], [-7.681, 2.872, -10.293], [-7.718, -5.277, -10.285], [-3.76, -10.066, -10.248], [-3.899, 1.511, -10.177], [-7.732, 5.321, -10.147], [-7.712, -0.058, -10.186], [-7.623, -2.854, -10.04], [-3.978, -0.873, -10.029], [-1.966, -5.645, -8.959], [-5.806, -5.801, -8.963], [-1.895, 1.827, -8.942], [-5.809, 2.037, -8.883], [-5.775, 5.781, -8.884], [-1.989, -1.848, -8.901], [-9.597, -2.041, -8.843], [-5.826, -1.865, -8.7], [-5.756, -7.728, -7.586], [-9.587, 0.029, -7.568], [-1.974, -3.78, -7.501], [-5.698, -3.893, -7.469], [-5.711, 3.903, -7.47], [-5.878, 0.112, -7.427], [-1.908, 0.005, -7.457], [-9.626, -3.906, -7.416], [-3.842, -7.686, -6.186], [-3.825, -3.854, -6.079], [-3.868, 0.01, -6.141], [-7.668, -3.859, -6.13], [-7.761, 0.01, -6.081], [-7.688, 3.864, -6.157], [-3.852, -11.545, -6.084], [-3.795, 3.836, -6.13], [-3.846, -5.77, -4.76], [-3.846, -1.923, -4.76], [-3.846, 1.923, -4.76], [-7.693, -1.923, -4.76], [-7.693, 1.923, -4.76], [-7.693, 5.77, -4.76], [-3.846, -9.616, -4.76], [-7.693, -5.77, -4.76], [-9.616, -1.923, -3.4], [-1.923, -5.77, -3.4], [-1.923, -1.923, -3.4], [-5.77, -5.77, -3.4], [-5.77, -1.923, -3.4], [-5.77, 1.923, -3.4], [-9.616, -5.77, -3.4], [-5.77, -9.616, -3.4], [-9.616, 0.0, -2.04], [-1.923, -3.846, -2.04], [-1.923, 0.0, -2.04], [-5.77, -3.846, -2.04], [-5.77, 0.0, -2.04], [-5.77, 3.846, -2.04], [-9.616, -3.846, -2.04], [-5.77, -7.693, -2.04], [-7.693, -3.846, -0.68], [-7.693, 0.0, -0.68], [-7.693, 3.846, -0.68], [-3.846, -7.693, -0.68], [-3.846, -3.846, -0.68], [-3.846, 0.0, -0.68], [-3.846, 3.846, -0.68], [-3.846, -11.539, -0.68], [-7.693, -1.923, 0.68], [-7.693, 1.923, 0.68], [-7.693, 5.77, 0.68], [-3.846, -5.77, 0.68], [-3.846, -1.923, 0.68], [-3.846, 1.923, 0.68], [-7.693, -5.77, 0.68], [-3.846, -9.616, 0.68], [-5.77, -5.77, 2.04], [-5.77, -1.923, 2.04], [-5.77, 1.923, 2.04], [-9.616, -1.923, 2.04], [-9.616, 1.923, 2.04], [-1.923, -1.923, 2.04], [-5.77, -9.616, 2.04], [-5.77, 5.77, 2.04], [-5.77, -3.846, 3.4], [-5.77, 0.0, 3.4], [-5.77, 3.846, 3.4], [-9.616, 0.0, 3.4], [-1.923, -3.846, 3.4], [-1.923, 0.0, 3.4], [-5.77, -7.693, 3.4], [-9.616, -3.846, 3.4], [-3.846, -7.693, 4.76], [-3.846, -3.846, 4.76], [-3.846, 0.0, 4.76], [-7.693, -3.846, 4.76], [-7.693, 0.0, 4.76], [-7.693, 3.846, 4.76], [-3.846, -11.539, 4.76], [-7.693, -7.693, 4.76], [-3.838, -5.782, 6.106], [-3.82, -1.923, 6.107], [-3.86, 1.926, 6.116], [-7.719, -1.928, 6.133], [-7.693, 1.918, 6.134], [-7.719, 5.782, 6.13], [-3.809, -9.625, 6.137], [-7.716, -5.759, 6.115], [-5.763, -1.896, 7.4], [-1.91, 1.872, 7.421], [-5.774, -5.771, 7.42], [-9.625, 1.866, 7.499], [-5.776, 1.969, 7.506], [-9.645, -5.718, 7.491], [-1.928, -1.963, 7.525], [-9.608, -1.943, 7.601], [-5.791, -7.733, 8.698], [-5.721, -3.814, 8.707], [-5.771, -0.008, 8.775], [-1.954, 0.005, 8.843], [-1.937, -3.935, 8.862], [-5.832, 3.944, 8.87], [-9.623, -0.0, 8.983], [-9.607, -3.897, 9.013], [-7.651, -7.685, 10.118], [-3.89, -3.852, 10.171], [-3.886, 0.031, 10.171], [-4.031, -7.713, 10.235], [-7.427, -3.81, 10.289], [-7.562, 0.039, 10.278], [-7.783, 3.781, 10.326], [-0.256, -0.098, 10.496], [-9.656, -2.037, 11.222], [-5.728, 5.688, 11.503], [-4.362, 1.981, 11.44], [-6.808, -5.78, 11.474], [-3.537, -1.905, 11.468], [-4.382, -5.756, 11.499], [-6.948, -1.834, 11.615], [-7.028, 1.933, 11.635], [-4.704, -9.573, 11.64], [-1.059, -2.102, 11.7], [-5.236, -1.115, 13.305], [-2.592, 2.307, 13.314], [-8.609, -3.784, 13.565], [-3.157, -6.248, 13.608], [-7.889, 4.743, 13.884], [-8.462, 2.273, 13.84], [-7.724, 7.669, 13.868], [-3.767, -8.587, 13.948], [-3.155, -3.331, 14.013], [-8.21, -0.822, 14.063], [-5.395, 2.241, 14.115], [-6.165, -6.264, 14.175], [-5.52, 5.398, 14.41], [-6.256, -3.195, 14.395], [-3.24, 0.101, 14.405], [-10.521, -1.888, 16.073], [-7.521, 1.279, 16.107], [-2.04, -1.185, 16.099], [-4.465, 4.343, 16.353], [-5.244, -4.145, 16.403], [-2.137, 2.083, 16.475], [-5.24, -1.022, 16.494], [-8.301, -4.074, 16.641], [-2.976, -6.431, 16.646], [-7.582, 4.312, 16.756], [-6.089, -6.363, 17.12], [-8.426, -0.878, 17.058], [-5.411, 2.187, 17.133], [-7.669, 7.586, 17.067], [-3.011, -3.307, 17.047], [-7.264, -2.066, 18.853], [-1.939, -4.349, 18.977], [-6.462, 6.378, 18.829], [-5.011, -7.432, 18.984], [-4.152, 0.933, 18.753], [-10.442, -1.915, 19.236], [-5.072, -4.316, 19.43], [-2.004, -1.196, 19.207], [-4.294, 4.148, 19.406], [-7.392, 1.13, 19.299], [-8.244, -4.148, 19.768], [-2.842, -6.51, 19.723], [-7.533, 4.347, 19.825], [-2.04, 1.914, 19.603], [-5.167, -1.133, 19.686]]}, "structure_relaxed_in_r2scan": {"lattice_angstrom": [[-7.693, 7.693, 0.0], [-3.846, -11.539, 0.0], [3.583, 1.145, 37.18]], "species": ["Ga", "Ga", "Ga", "Ga", "Ga", "Er", "Er", "Er", "Er", "Er", "Ga", "Ga", "Ga", "Ga", "Ga", "Si", "Ga", "Ga", "Er", "Er", "Er", "Si", "Ga", "Er", "Er", "Ga", "Si", "Ga", "Si", "Si", "Si", "Er", "Si", "Si", "Si", "Si", "Si", "Er", "Si", "Si", "Si", "Si", "Si", "Si", "Si", "Si", "Si", "Si", "Si", "Si", "Si", "Si", "Si", "Si", "Si", "Si", "Si", "Si", "Si", "Si", "Si", "Si", "Si", "Si", "Si", "Si", "Si", "Si", "Si", "Si", "Si", "Si", "Si", "Si", "Si", "Si", "Si", "Si", "Si", "Si", "Si", "Si", "Si", "Si", "Si", "Si", "Si", "Si", "Si", "Si", "Si", "Si", "Si", "Si", "Si", "Si", "Si", "Si", "Si", "Si", "Si", "Si", "Si", "Si", "Si", "Si", "Si", "Si", "Si", "Si", "Si", "Si", "Si", "Si", "Si", "Si", "Si", "Si", "Si", "Si", "Si", "Si", "Si", "Si", "Si", "Si", "Si", "Si", "Si", "Si", "Si", "Si", "Si", "Si", "Si", "Si", "Si", "Si", "Si", "Si", "Si", "Si", "Si", "Si", "Si", "Si", "Si", "Si", "Si", "Si", "Si", "Si", "Si", "Si", "Si", "Si", "Si", "Si", "Si", "Si", "Er", "Er", "Si", "Si", "Si", "Si", "Si", "Si", "Si", "Si", "Ga", "Ga", "Ga", "Ga", "Ga", "Ga", "Er", "Ga", "Er", "Er", "Er", "Er", "Ga", "Ga", "Ga", "Ga", "Ga", "Ga", "Ga", "Ga", "Er", "Er", "Er", "Er", "Er", "Ga", "Ga", "Ga", "Ga", "Ga", "Ga", "Ga", "Ga", "Ga", "Ga", "Er", "Er", "Er", "Er", "Er", "Ga", "Ga", "Ga", "Ga", "Ga"], "cartesian_positions_angstrom": [[-2.155, -5.717, -15.812], [-4.501, -0.278, -15.822], [-7.6, -3.454, -15.785], [-6.811, 5.084, -15.709], [-5.29, -8.781, -15.725], [-7.75, -0.198, -15.524], [-2.312, -2.543, -15.331], [-4.644, 2.821, -15.314], [-10.746, -3.274, -15.262], [-5.406, -5.604, -15.212], [-5.388, -2.495, -15.166], [-2.282, 0.531, -15.077], [-7.751, 2.924, -14.846], [-3.218, -7.742, -14.907], [-8.504, -5.581, -14.727], [-4.368, -3.509, -13.258], [-9.651, -1.272, -13.182], [-1.379, -0.451, -13.013], [-4.414, -0.389, -12.82], [-7.469, -3.365, -12.779], [-6.887, 5.028, -12.763], [-7.295, -0.449, -12.833], [-6.784, 1.937, -12.686], [-5.214, -8.951, -12.699], [-2.248, -5.608, -12.75], [-7.161, -6.505, -12.66], [-2.244, -2.688, -12.406], [-4.37, 2.682, -12.352], [-10.674, -3.582, -12.185], [-2.804, -8.035, -11.008], [-3.813, -6.114, -10.297], [-4.248, -3.455, -10.478], [-7.674, 2.845, -10.284], [-7.703, -5.282, -10.291], [-3.782, -10.032, -10.255], [-3.894, 1.522, -10.193], [-7.72, 5.294, -10.111], [-7.724, -0.088, -10.172], [-7.613, -2.861, -9.995], [-3.944, -0.869, -10.046], [-1.94, -5.672, -8.932], [-5.785, -5.785, -8.962], [-1.904, 1.854, -8.939], [-5.812, 2.02, -8.901], [-5.754, 5.776, -8.877], [-1.982, -1.871, -8.896], [-9.617, -2.034, -8.852], [-5.811, -1.869, -8.695], [-5.752, -7.714, -7.58], [-9.581, 0.014, -7.555], [-1.954, -3.8, -7.49], [-5.691, -3.889, -7.464], [-5.703, 3.889, -7.481], [-5.86, 0.111, -7.434], [-1.889, 0.005, -7.478], [-9.608, -3.899, -7.431], [-3.839, -7.686, -6.18], [-3.815, -3.856, -6.078], [-3.847, 0.011, -6.148], [-7.663, -3.861, -6.126], [-7.744, 0.004, -6.086], [-7.674, 3.863, -6.156], [-3.839, -11.543, -6.092], [-3.795, 3.834, -6.13], [-3.846, -5.77, -4.76], [-3.846, -1.923, -4.76], [-3.846, 1.923, -4.76], [-7.693, -1.923, -4.76], [-7.693, 1.923, -4.76], [-7.693, 5.77, -4.76], [-3.846, -9.616, -4.76], [-7.693, -5.77, -4.76], [-9.616, -1.923, -3.4], [-1.923, -5.77, -3.4], [-1.923, -1.923, -3.4], [-5.77, -5.77, -3.4], [-5.77, -1.923, -3.4], [-5.77, 1.923, -3.4], [-9.616, -5.77, -3.4], [-5.77, -9.616, -3.4], [-9.616, 0.0, -2.04], [-1.923, -3.846, -2.04], [-1.923, 0.0, -2.04], [-5.77, -3.846, -2.04], [-5.77, 0.0, -2.04], [-5.77, 3.846, -2.04], [-9.616, -3.846, -2.04], [-5.77, -7.693, -2.04], [-7.693, -3.846, -0.68], [-7.693, 0.0, -0.68], [-7.693, 3.846, -0.68], [-3.846, -7.693, -0.68], [-3.846, -3.846, -0.68], [-3.846, 0.0, -0.68], [-3.846, 3.846, -0.68], [-3.846, -11.539, -0.68], [-7.693, -1.923, 0.68], [-7.693, 1.923, 0.68], [-7.693, 5.77, 0.68], [-3.846, -5.77, 0.68], [-3.846, -1.923, 0.68], [-3.846, 1.923, 0.68], [-7.693, -5.77, 0.68], [-3.846, -9.616, 0.68], [-5.77, -5.77, 2.04], [-5.77, -1.923, 2.04], [-5.77, 1.923, 2.04], [-9.616, -1.923, 2.04], [-9.616, 1.923, 2.04], [-1.923, -1.923, 2.04], [-5.77, -9.616, 2.04], [-5.77, 5.77, 2.04], [-5.77, -3.846, 3.4], [-5.77, 0.0, 3.4], [-5.77, 3.846, 3.4], [-9.616, 0.0, 3.4], [-1.923, -3.846, 3.4], [-1.923, 0.0, 3.4], [-5.77, -7.693, 3.4], [-9.616, -3.846, 3.4], [-3.846, -7.693, 4.76], [-3.846, -3.846, 4.76], [-3.846, 0.0, 4.76], [-7.693, -3.846, 4.76], [-7.693, 0.0, 4.76], [-7.693, 3.846, 4.76], [-3.846, -11.539, 4.76], [-7.693, -7.693, 4.76], [-3.857, -5.779, 6.118], [-3.826, -1.922, 6.114], [-3.867, 1.926, 6.125], [-7.726, -1.923, 6.128], [-7.703, 1.917, 6.138], [-7.728, 5.782, 6.131], [-3.818, -9.619, 6.138], [-7.722, -5.758, 6.122], [-5.776, -1.89, 7.407], [-1.916, 1.882, 7.439], [-5.792, -5.762, 7.45], [-9.638, 1.882, 7.505], [-5.788, 1.959, 7.517], [-9.659, -5.717, 7.496], [-1.933, -1.949, 7.534], [-9.613, -1.931, 7.588], [-5.798, -7.727, 8.741], [-5.773, -3.798, 8.737], [-5.779, -0.01, 8.806], [-1.924, 0.012, 8.864], [-1.957, -3.916, 8.876], [-5.836, 3.934, 8.868], [-9.61, 0.013, 8.974], [-9.652, -3.872, 9.006], [-7.68, -7.681, 10.14], [-3.921, -3.822, 10.17], [-3.874, 0.055, 10.178], [-4.012, -7.698, 10.243], [-7.487, -3.783, 10.321], [-7.581, 0.044, 10.309], [-7.795, 3.806, 10.341], [-0.198, -0.069, 10.502], [-9.65, -1.994, 11.249], [-5.717, 5.689, 11.463], [-4.384, 1.993, 11.462], [-6.805, -5.762, 11.467], [-3.572, -1.886, 11.482], [-4.382, -5.731, 11.492], [-6.926, -1.836, 11.653], [-7.047, 1.948, 11.65], [-4.691, -9.556, 11.645], [-1.072, -2.076, 11.698], [-5.243, -1.069, 13.344], [-2.535, 2.296, 13.345], [-8.577, -3.788, 13.54], [-3.085, -6.277, 13.55], [-7.872, 4.747, 13.857], [-8.429, 2.272, 13.885], [-7.652, 7.666, 13.775], [-3.742, -8.582, 13.957], [-3.145, -3.348, 13.939], [-8.212, -0.845, 14.057], [-5.36, 2.177, 14.083], [-6.098, -6.3, 14.118], [-5.482, 5.343, 14.312], [-6.228, -3.22, 14.33], [-3.226, 0.093, 14.437], [-10.432, -1.965, 15.979], [-7.432, 1.198, 16.051], [-1.889, -1.29, 15.918], [-4.376, 4.262, 16.207], [-5.16, -4.206, 16.277], [-2.076, 2.064, 16.397], [-5.227, -1.069, 16.422], [-8.247, -4.122, 16.563], [-2.938, -6.45, 16.575], [-7.51, 4.277, 16.68], [-6.086, -6.351, 17.053], [-8.446, -0.882, 17.033], [-5.394, 2.188, 17.091], [-7.673, 7.604, 17.022], [-3.004, -3.279, 16.979], [-7.234, -2.1, 18.75], [-1.859, -4.415, 18.795], [-6.383, 6.323, 18.664], [-4.928, -7.504, 18.802], [-4.113, 0.891, 18.646], [-10.431, -1.959, 19.118], [-5.05, -4.333, 19.306], [-1.961, -1.209, 19.076], [-4.248, 4.151, 19.27], [-7.369, 1.106, 19.186], [-8.233, -4.156, 19.664], [-2.842, -6.488, 19.657], [-7.538, 4.377, 19.741], [-2.067, 1.932, 19.54], [-5.188, -1.114, 19.623]]}}], "notes_on_the_results": {"notes": ["at electron barriers under 0.11 eV the Fermi level is inside r²SCAN's own conduction band, whose electrons may hold the barrier up", "in 1 of its 4 cells the two crystals have mixed, so the interface isn't abrupt: the barrier there is that of the mixed layer found, and not of the contact's own crystal and face, and the interface energy includes the heat of that reaction, as far as this thin cell and short search let it go", "the search could add or remove atoms at the chemical potentials given, as if from a reservoir, and the interface energy includes what that gained; had the two crystals been their only source, with pure elements left over, the same cells would give 1.28 J/m², or less if those elements reacted in turn"]}, "run_times": ["structure search with the learned potential PET-MAD, 6 runs (86 to 215 atoms): 398 to 1,004 s each on 16 vCPUs (AMD EPYC).", "r²SCAN relaxation in our DFT code, 4 runs (112 to 215 atoms): 53 to 342 s each on 16 vCPUs (AMD EPYC, Intel Xeon).", "r²SCAN single point in our DFT code (112 atoms): 392 s on 16 vCPUs (AMD EPYC).", "r²SCAN single point in our DFT code, 2 runs (124 to 141 atoms): 142 to 199 s each on 16 vCPUs (AMD EPYC).", "r²SCAN single point in our DFT code (215 atoms): 219 s on 60 vCPUs (Intel Xeon)."]}